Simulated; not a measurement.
{"formula": "CeTi2O6", "space_group": "C2/c", "property": "lattice thermal conductivity", "of": {"temperature_K": 300}, "method": {"name": "the phonons' Boltzmann equation with three-phonon, four-phonon and isotope scattering, and wave-like tunnelling between branches, on forces from r²SCAN", "program": "The DFT code, phono3py 4.13 and FourPhonon 1.3, with our own scripts for the force constants", "known_error": "In our test of r²SCAN near 300 K on 44 crystals that are bonded in three dimensions, it lay typically 13% above single crystals' measured values and 50% above polycrystals', and one in ten was off by a factor of 2."}, "notes": ["The crystal is taken as perfectly ordered, and any mixing of its elements on one kind of site, as in a solid solution, would usually lower the conductivity, and greatly if their masses differ widely.", "The conductivity is a mean over directions, for the perfect lattice as it is at 0 K, whether or not that survives to this temperature.", "The force constants were fitted to the forces in 78 randomly displaced supercells, with Born charges found by perturbation theory with r²SCAN.", "The strongest bonds set the cubic forces' share, which says little of a loosely held atom.", "The carriers' medians are weighted by the heat that each mode carries, and that of the free path needn't be the product of the other two. These medians follow whichever modes still carry the heat, so more scattering can raise them.", "Branches are counted from the lowest at each wavevector.", "The phonons' mesh has 450 wavevectors, and a listed mode's share of the heat is that of all its equivalent wavevectors together. The modes nearest Γ also stand for the longer waves that the mesh misses, so their shares, and those of the lowest frequencies, depend on the mesh.", "Tunnelling between branches is in the conductivity, and is left out of the shares of the heat and of the medians.", "Wavevectors q are in the reciprocal axes of the conventional cell.", "The remaining notes are on the crystal's structure and ground state.", "A real form can lie above another if it is made at high pressure or temperature. DFT can also misrank two forms, as r²SCAN puts rutile above anatase, and hcp Co above bcc.", "The gap in r²SCAN is typically 20 to 30% too narrow, by our tests."], "caution": "The crystal's structure or ground state is in some doubt; see the notes after the results.", "values": {"conductivity_W_per_m_K": 3.0, "conductivity_by_axis_W_per_m_K": {"a": 2.5, "b": 2.8, "c": 4.1}, "principal_conductivities_W_per_m_K": [2.2, 2.8, 4.1], "isotopically_pure_conductivity_W_per_m_K": 3.0, "conductivity_in_100_nm_grains_W_per_m_K": 2.5, "conductivity_by_axis_within_one_100_nm_grain_W_per_m_K": {"a": 2.1, "b": 2.4, "c": 3.4}, "frequency_below_which_heat_is_carried_in_100_nm_grains_cm-1": {"50%": 75, "90%": 310}, "percent_of_heat_by_the_lowest_three_branches_in_100_nm_grains": 58, "lattice_thermal_diffusivity_mm2_per_s": 1.1, "isochoric_heat_capacity_MJ_per_m3_K": 2.71, "heat_carriers": {"median_free_path_nm": 14, "median_speed_km_per_s": 2.9, "median_lifetime_ps": 4.9, "percent_of_heat_capacity_that_carries_half_the_heat": 0.86}, "frequency_below_which_heat_is_carried_cm-1": {"50%": 61, "90%": 280}, "percent_of_heat_by_frequency_cm-1": {"0 to 50": 32, "50 to 100": 37, "100 to 150": 8, "150 to 200": 6, "200 to 250": 5, "250 to 300": 4, "300 to 350": 3, "350 to 400": 2, "over 400": 4}, "percent_of_heat_by_branch": {"1": 20, "2": 28, "3": 17, "4": 4, "5": 1, "6": 3, "7 to 54": 27}, "modes_that_carry_the_most_heat": [{"branch": 3, "at": "q = (0, 0, 1/9)", "equivalent_wavevectors": 2, "frequency_cm-1": 58, "speed_km_per_s": 7.6, "lifetime_ps": 11, "percent_of_heat": 4.2}, {"branch": 3, "at": "q = (1/5, 0, 0)", "equivalent_wavevectors": 2, "frequency_cm-1": 40, "speed_km_per_s": 5.5, "lifetime_ps": 18, "percent_of_heat": 3.2}, {"branch": 2, "at": "q = (0, 1/5, 0)", "equivalent_wavevectors": 2, "frequency_cm-1": 30, "speed_km_per_s": 3.7, "lifetime_ps": 20, "percent_of_heat": 2.1}, {"branch": 1, "at": "q = (1/5, 1/5, 0)", "equivalent_wavevectors": 4, "frequency_cm-1": 33, "speed_km_per_s": 3.3, "lifetime_ps": 16, "percent_of_heat": 2.1}, {"branch": 2, "at": "q = (1/5, 0, −1/9)", "equivalent_wavevectors": 2, "frequency_cm-1": 29, "speed_km_per_s": 3.5, "lifetime_ps": 24, "percent_of_heat": 2.0}, {"branch": 2, "at": "q = (1/5, 1/5, −1/9)", "equivalent_wavevectors": 4, "frequency_cm-1": 42, "speed_km_per_s": 3.6, "lifetime_ps": 13, "percent_of_heat": 1.9}, {"branch": 3, "at": "q = (0, 1/5, 0)", "equivalent_wavevectors": 2, "frequency_cm-1": 48, "speed_km_per_s": 5.4, "lifetime_ps": 8.7, "percent_of_heat": 1.9}, {"branch": 3, "at": "q = (1/5, 0, −1/9)", "equivalent_wavevectors": 2, "frequency_cm-1": 61, "speed_km_per_s": 6.4, "lifetime_ps": 6.8, "percent_of_heat": 1.9}], "heat_capacity_weighted_anharmonic_linewidth_percent_of_frequency": 3.6, "cubic_forces_at_classical_thermal_displacements_percent_of_harmonic": 14, "four_phonon_percent_of_heat_carrying_phonons_scattering": 8, "tunnelling_percent_of_conductivity": 22}, "structure": {"cell": {"a": 10.556, "b": 8.559, "c": 5.164, "beta": 114.81}, "sites": [["Ce", "4e", 0, 0.1873, 0.25], ["Ti", "8f", 0.2283, 0.4188, 0.9386], ["O", "8f", 0.1358, 0.4112, 0.5344], ["O", "8f", 0.1376, 0.0469, 0.6439], ["O", "8f", 0.1389, 0.2548, 0.04]], "relaxed_in": "r²SCAN", "starting_structure": "a calculated one from the Materials Project"}, "ground_state": {"method": "r²SCAN", "program": "dft", "energy_above_hull_meV_per_atom": 40, "magnetic_order": "none"}, "notes_on_the_results": {"notes": ["The direction of the lowest principal value lies 1° from the normal to b and c.", "The conductivity would be 7% higher without four-phonon scattering, and unchanged in the relaxation-time approximation.", "Our own correction for the longest sound waves, which phono3py's mesh samples poorly, gives 11% of the conductivity.", "The grains' walls are taken to scatter every phonon. The conductivity in grains includes 0.66 W/(m K) of tunnelling, which was calculated again with the walls' scattering added to the modes' widths. The values by axis within one grain include tunnelling.", "Tunnelling isn't calculated again for the mean values without four-phonon scattering and with one isotope of each element, but is held at 0.66 W/(m K).", "By the fitted force constants, the lowest optical mode at Γ is 74 cm⁻¹, moving the atoms mostly along b, with 80% of its kinetic energy on Ce and 14% on Ti; and the lowest mode of the waves that double the cell, at q = (1/2, 1/2, 0), is 66 cm⁻¹, with 69% of its kinetic energy on Ce, 19% on Ti and 12% on O. A mode can be low because its atoms are heavy, so these shares needn't show which atom is held most loosely.", "A separate calculation of its harmonic spectrum, by frozen waves, found no imaginary mode at its own wavevectors.", "The remaining notes are on the crystal's structure and ground state.", "Another structure of this formula, one from the Materials Project in space group C2/m, lies 35 meV per atom below the crystal."]}, "run_times": {"this_property": ["Drawing of randomly displaced supercells: 2 s on 4 vCPUs (Intel Xeon).", "r²SCAN single point, 82 runs: from 9 s (54 atoms, 12 k-points) to 50 s (90 atoms, 18 k-points) on 16 vCPUs, summing to 31 min.", "r²SCAN DFPT permittivity and Born charges with their ground state (18 atoms, 90 k-points, 144-point k-mesh for the field's response in a reduced basis): 3.6 min on 16 vCPUs (AMD EPYC).", "phono3py and FourPhonon, phonon Boltzmann transport with three-phonon scattering and randomly sampled four-phonon processes, after a fit of force constants to given forces (18 atoms, 450 three-phonon q-points): 7.8 min on 16 vCPUs (AMD EPYC).", "Together these used 11 vCPU-hours."]}}